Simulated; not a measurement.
{"formula": "Cs3La2NpS6", "space_group": "C2/m", "property": "effective masses", "method": {"name": "r²SCAN+rVV10 without spin–orbit coupling or phonons, as the bare bands' conductivity masses, averaged over each edge's carriers at 300 K", "program": "The DFT code and BoltzTraP2 26.3.1"}, "notes": ["A carrier's mass is the harmonic mean over directions.", "The distance to the next band is the least at one k-point, among the states within 0.1 eV of the edge.", "The masses are averaged over magnetic domains.", "The moments are held in their order, which a real crystal may have lost at 300 K. Another order, even of nearly the same energy, can halve or double a heavy mass.", "Values are capped at 50 mₑ. A heavier mass is only rough, and the interpolation's noise can make it far too light.", "In reality an actinide's 5f bands are much changed by spin–orbit coupling and by correlation, which are left out, so the figures for any edge that is made of them are only a rough guide.", "The remaining notes are on the crystal's structure and ground state.", "A partly filled 5f shell has several states in r²SCAN, and a calculation can end in one that is up to 0.1 eV per atom above the lowest, with another gap and another ranking of the magnetic orders.", "The ground state's moments on neptunium are the spins alone, without the orbital moments that spin–orbit coupling brings. The real moments on neptunium, and their order, may be quite different, or they may vanish.", "r²SCAN puts the filled 5f levels of neptunium too high and the empty ones too low, so the real gap may be much wider than r²SCAN's.", "With spin–orbit coupling a gap in r²SCAN+rVV10 is usually too narrow, so it needn't be nearer the real one than the gap without.", "r²SCAN+rVV10 can choose the wrong magnetic order, or give one to a crystal that really has none."], "caution": "Some of these results are doubtful; see the notes after them.", "values": {"electron_mass_mₑ": 0.56, "electron_masses_by_direction_mₑ": {"along b": 0.52, "at 5° from a": 0.54, "at 5° from the normal to the ab plane": 0.63}, "electron_density_of_states_mass_mₑ": 1.2, "effective_density_of_conduction_states_at_300_K_per_cm3": 3.5e+19, "distance_to_the_next_conduction_band_of_its_spin_eV": 0.25, "hole_mass_mₑ": 33, "hole_masses_by_direction_mₑ": {"along a": 21, "along b": 26, "normal to the ab plane": "over 50"}, "hole_density_of_states_mass_mₑ": 14, "effective_density_of_valence_states_at_300_K_per_cm3": 1.3e+21, "distance_to_the_next_valence_band_of_its_spin_eV": 0.0}, "structure": {"cell": {"a": 7.393, "b": 12.809, "c": 8.403, "beta": 107.02}, "sites": [["Cs", "2a", 0, 0, 0], ["Cs", "4g", 0, 0.3321, 0], ["La", "4h", 0, 0.1661, 0.5], ["Np", "2d", 0, 0.5, 0.5], ["S", "4i", 0.236, 0, 0.689], ["S", "8j", 0.2265, 0.3366, 0.688]], "relaxed_in": "r²SCAN+rVV10", "starting_structure": "a calculated one from the Alexandria database"}, "ground_state": {"method": "r²SCAN+rVV10", "program": "dft", "energy_above_hull_meV_per_atom": 2, "magnetic_order": "antiferromagnetic", "kind_of_order_is_decided_in_this_method": false}, "notes_on_the_results": {"notes": ["Holes: 20.8 mₑ along a, 25.7 along b and 350 normal to the ab plane, with a harmonic mean of 33.4. Their density-of-states mass, with all bands and valleys, is 14.2 mₑ. At the edge's own wavevector, the next band of its spin lies 0.03 eV lower. Among the states within 0.1 eV of the edge, that vertical distance falls to zero.", "HSE06 puts a band edge in another valley, so the masses may differ from these.", "The gap of these bands, 1.11 eV, is well under HSE06's, 1.95, so their edges may be other states than the real ones, or have other shapes.", "The magnetic cell is twice as large as the crystal's primitive cell. That folds the bands, so the next band can be the same one, brought from another wavevector.", "The remaining notes are on the crystal's structure and ground state.", "The magnetic order is undecided, since the orders that were compared may have ended in different structures or states."], "on_the_method": {"known_error": "We have no test on magnets or on bands as narrow as its holes', whose masses depend strongly on the functional, and whose real carriers often hop as small polarons."}}, "run_times": {"this_property": ["r²SCAN+rVV10 single point with band energies, 6 runs (24 atoms, 64 k-points, spin-polarised): from 24 min (bands at 43 k-points) to 33 min (bands at 320 k-points) on 16 vCPUs (Intel Xeon), summing to 3.0 h.", "BoltzTraP2, band interpolation and Boltzmann transport (24 atoms, 14 bands, 607 irreducible k-points): 44 s on 4 vCPUs (AMD EPYC).", "Together these used 48 vCPU-hours."]}}